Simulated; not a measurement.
{"formula": "ZnC2H6", "space_group": "P2_1/c", "property": "orbital make-up of the electronic states", "method": {"name": "r²SCAN+rVV10, with Löwdin's projections of the states", "program": "our DFT code", "known_error": "In our tests on 61 crystals, our DFT code and VASP agreed within 0.05 eV on a centre and 1 point on a share nine times in ten, but another choice of orbitals often changes a share by 10 to 60% of itself, and typically moves a centre by 0.1 eV, or by 0.3 for an early metal's d and 0.7 for a metal's p."}, "notes": ["Our DFT code projects the states on free atoms' orbitals, made orthogonal by Löwdin's method, and our own script averages over energy, so counts and shares are approximate.", "A shell's centre is the mean energy of the middle 80% of its filled states, over all its element's atoms, and its marks are the means around their 10% and 90% points. Its count includes its share of the bonds, so a formally empty shell has one too.", "In our tests against measurement (in arXiv:1505.05245 and arXiv:2007.11150), r²SCAN put the d states of Zn and Cd 1.6 to 3.2 eV too high.", "Energies are from the valence-band top, and states are counted down to −12 eV, or −17 for Zn 3d and C 2p. A shell may have gaps between its marks, so its centre is a mean and needn't be a level. Weight in a distant band can pull a mark far out, and the centre too.", "The shares of the highest filled and the lowest empty state are means over any states that are degenerate with them. Those within 0.3 eV can differ, since a flatter band nearby can outweigh that state.", "The remaining notes are on the crystal's structure and ground state.", "In a crystal of molecules, the gap in r²SCAN+rVV10 was typically 35 to 45% narrower than by G₀W₀ in our tests."], "caution": "Some of these results are doubtful; see the notes after them.", "structure": {"cell": {"a": 3.822, "b": 6.676, "c": 7.662, "beta": 122.2}, "sites": [["Zn", "2a", 0, 0, 0], ["C", "4e", 0.1254, 0.1962, 0.2103], ["H", "4e", 0.1408, 0.713, 0.2736], ["H", "4e", 0.1916, 0.1576, 0.6696], ["H", "4e", 0.3898, 0.1496, 0.3598]], "relaxed_in": "r²SCAN+rVV10", "starting_structure": "a calculated one from the Materials Project"}, "values": {"filled_shells": {"Zn 3d": {"electrons_per_atom": 9.9, "centre_eV": -5.07, "lower_mark_eV": -5.4, "upper_mark_eV": -3.9}, "C 2p": {"electrons_per_atom": 3.8, "centre_eV": -2.9, "lower_mark_eV": -5.1, "upper_mark_eV": -0.3}, "H 1s": {"electrons_per_atom": 0.8, "centre_eV": -5.93, "lower_mark_eV": -11.6, "upper_mark_eV": -3.0}}, "shares_within_0.3_eV_of_the_valence_band_top_percent": {"C 2p": 83, "H 1s": 3, "Zn 3d": 2, "the rest": 12}, "shares_within_0.3_eV_of_the_conduction_band_bottom_percent": {"H 1s": 10, "C 2p": 5, "Zn 3d": 1, "the rest": 85}, "shares_of_the_highest_filled_state_percent": {"C 2p": 82, "Zn 3d": 3, "H 1s": 2, "the rest": 13}, "shares_of_the_lowest_empty_state_percent": {"H 1s": 9, "C 2p": 5, "the rest": 85}}, "ground_state": {"method": "r²SCAN+rVV10", "program": "our DFT code", "energy_above_hull_meV_per_atom": 156, "magnetic_order": "none"}, "notes_on_the_results": {"notes": ["The rest of the states lies in shells that aren't named, such as most elements' outer s, or in no orbital, as between the atoms. At the conduction-band bottom it is so large that the named shells are a poor description. Most metals' empty p shells aren't projected on, so their neighbours' counts and shares take in part of that weight."]}, "run_times": {"this_property": ["Our DFT code, r²SCAN+rVV10 single point with density of states (18 atoms, 112 k-points, 1,215-point k-mesh for the density of states): 14 s on 16 vCPUs (Intel Xeon)."]}}